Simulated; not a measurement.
{"formula": "BiGa3(BO3)4", "space_group": "R32", "property": "band gap", "method": {"name": "HSE06, without phonons or spin–orbit coupling, but for the values that name the coupling", "program": "dft", "known_error": "In our tests on 56 compounds of Tl, Pb or Bi, HSE06 without spin–orbit coupling missed the measured gap by 0.5 eV on average, and was usually too wide."}, "notes": ["HSE06's band edges were sought on its k-mesh, at points where the ground state's bands lie at or near their edges, and where its own levels pointed to a narrower gap. So a place that symmetry doesn't fix is usually taken from those bands, and is only rough.", "The change that spin–orbit coupling makes to the gap is from HSE06 made self-consistent with it.", "In our tests on 16 gaps under 4 eV, HSE06 with the coupling was 0.2 eV narrower than measured on average, and it can be 1 eV narrower in an ionic crystal.", "Coordinates of k are in the reciprocal axes of the conventional cell."], "structure": {"cell": {"a": 9.512, "c": 7.479}, "sites": [["Bi", "3a", 0, 0, 0], ["Ga", "9d", 0.5529, 0, 0], ["B", "3b", 0, 0, 0.5], ["B", "9e", 0.4455, 0, 0.5], ["O", "9e", 0.5905, 0, 0.5], ["O", "9e", 0.8545, 0, 0.5], ["O", "18f", 0.0285, 0.2165, 0.1867]], "relaxed_in": "r²SCAN", "starting_structure": "a calculated one from the Alexandria database"}, "values": {"band_gap_eV": 5.43, "gap_type": "indirect", "valence_top_at": "near zone-boundary point k = (1, 0, 0)", "conduction_bottom_at": "zone-boundary point k = (0.5, 0.5, 0)", "least_direct_gap_eV": 5.6, "least_direct_gap_at": "zone-boundary point k = (0.5, 0.5, 0)", "band_gap_with_spin_orbit_eV": 4.37, "least_direct_gap_with_spin_orbit_eV": 4.42}, "ground_state": {"method": "r²SCAN", "program": "dft", "energy_above_hull_meV_per_atom": 8, "band_gap_eV": 4.58, "band_gap_with_spin_orbit_eV": 3.54, "magnetic_order": "none"}, "run_times": {"this_property": ["HSE06 single point with band energies, 2 runs (20 atoms, 3×3×3 k-mesh): 23 s (bands at 3 k-points) and 28 s (bands at 5 k-points) on 16 vCPUs (AMD EPYC).", "HSE06+SOC single point with band energies (20 atoms, 3×3×3 k-mesh, bands at 3 k-points): 3.4 min on 16 vCPUs (AMD EPYC).", "Together these used 68 vCPU-minutes."]}}